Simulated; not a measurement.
{"formula": "CaAs2O6", "space_group": "P-31m", "property": "large polarons", "method": {"name": "r²SCAN, by Fröhlich's model and Feynman's solution of it, from the band masses, the Born charges and the vibrations at Γ", "program": "dft", "known_error": "In our tests on six simple semiconductors and halides, the electrons' coupling lay within 20% of the value that follows from measurements in five (listed by Devreese, arXiv:cond-mat/0004497) and was half of it in CuCl (whose measured phonon we took from memory), and holes, edges of d or f bands and compounds of Pb, Bi or Po weren't tested."}, "notes": ["Spin–orbit coupling is left out. Where the edge is made of the p, d or f levels of As, it can change a mass severalfold, and the other values change with the mass.", "Masses are in electron masses, at the polar phonons' energy from each band edge, and α is the Fröhlich coupling. The model leaves out short-range forces, which can trap a carrier whatever its α.", "Here k is in the reciprocal vectors of the cell that is given.", "The remaining notes are on the crystal's structure and ground state.", "The gap in r²SCAN is typically 20 to 30% too narrow, by our tests."], "values": {"electron_frohlich_coupling": 1.89, "electron_polaron_binding_meV": 143, "electron_polaron_mass_m_e": 0.69, "hole_frohlich_coupling": null, "hole_polaron_binding_meV": null, "hole_polaron_mass_m_e": null, "mean_longitudinal_polar_phonon_meV": 74}, "structure": {"cell": {"a": 4.841, "c": 5.097}, "sites": [["Ca", "1a", 0, 0, 0], ["As", "2d", "1/3", "2/3", 0.5], ["O", "6k", 0.3769, 0, 0.2981]], "relaxed_in": "r²SCAN", "starting_structure": "a calculated one from the Materials Project"}, "ground_state": {"method": "r²SCAN", "program": "dft", "energy_above_hull_meV_per_atom": 0, "magnetic_order": "none"}, "notes_on_the_results": {"notes": ["ε∞ is 3.35 and ε₀ is 9.72, and 1/ε∞ − 1/ε₀, as a mean over directions, is 0.195. The longitudinal polar modes that screen most lie between 33 and 96 meV.", "Electrons, at Γ: the conductivity mass is 0.48, and α uses ⟨√m⟩² = 0.49. Summed over the polar modes, α is 1.89, and with a mean phonon of 73 meV the length √(ħ/2mω) is 10.3 Å. The polaron is bound by 143 meV, and its mass is 0.69.", "Holes, at a point near k = (0.2, 0.17, 0.01): the conductivity mass is 4.6, and α uses ⟨√m⟩² = 7.4. Summed over the polar modes, α is 7.30, and with a mean phonon of 75 meV the length √(ħ/2mω) is 2.6 Å. The polaron is bound by 639 meV, and its mass is 580. With the band's anisotropy, the coupling is taken to add to the polaron's mass as α = 10.24 would in a round band. By direction and band, the masses run from about 2.4 to 63 or more, so one mass stands for them only roughly. The polaron's binding and mass are unsure, since so strongly coupled a carrier may well trap itself and hop, which a large polaron's model doesn't describe. None of these numbers for the holes counts as a value, since in r²SCAN another valley, or a flat stretch of the band, lies within 0.05 eV of their edge, and the model leaves that out."]}, "run_times": {"this_property": ["r²SCAN DFPT Γ-point phonons, permittivity and Born charges with their ground state (9 atoms, 5×5×5 k-mesh, 6×6×6 k-mesh for the field's response in a reduced basis): 84 s on 16 vCPUs (AMD EPYC).", "r²SCAN single point with band energies, 5 runs (9 atoms, 5×5×5 k-mesh): from 2 s (bands at 1 k-point) to 4 s (bands at 56 k-points) on 4 vCPUs (AMD EPYC), summing to 13 s.", "r²SCAN single point with band energies (9 atoms, 5×5×5 k-mesh, bands at 393 k-points): 4 s on 16 vCPUs (AMD EPYC).", "Together these used 24 vCPU-minutes."]}}